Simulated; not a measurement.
{"formula": "LaAgSnTe3", "space_group": "P2_1/m", "property": "band gap", "method": {"name": "HSE06, without phonons or spin–orbit coupling, but for the values that name the coupling", "program": "dft", "known_error": "In our tests on 80 compounds of Cu or Ag, HSE06 missed the measured gap by 0.35 eV on average, and was usually too narrow."}, "notes": ["The change that spin–orbit coupling makes to the gap is from HSE06 made self-consistent with it.", "Coordinates of k are in the reciprocal axes of the conventional cell."], "structure": {"cell": {"a": 9.117, "b": 4.36, "c": 9.734, "beta": 102.48}, "sites": [["Ag", "2e", 0.0784, 0.25, 0.0772], ["La", "2e", 0.1764, 0.25, 0.7387], ["Sn", "2e", 0.6628, 0.25, 0.6546], ["Te", "2e", 0.0931, 0.25, 0.3746], ["Te", "2e", 0.5832, 0.25, 0.3354], ["Te", "2e", 0.7512, 0.25, 0.0018]], "relaxed_in": "r²SCAN+rVV10", "starting_structure": "a calculated one from the Alexandria database"}, "values": {"band_gap_eV": 1.15, "gap_type": "indirect", "valence_top_at": "zone-boundary point k = (0.5, 0, −0.5)", "conduction_bottom_at": "Γ", "least_direct_gap_eV": 1.33, "least_direct_gap_at": "zone-boundary point k = (0.5, 0, −0.5)", "band_gap_with_spin_orbit_eV": 1.1, "least_direct_gap_with_spin_orbit_eV": 1.27}, "ground_state": {"method": "r²SCAN+rVV10", "program": "dft", "energy_above_hull_meV_per_atom": 41, "band_gap_eV": 0.96, "band_gap_with_spin_orbit_eV": 0.92, "magnetic_order": "none"}, "run_times": {"this_property": ["HSE06 single point with band energies (12 atoms, 48 k-points, bands at 4 k-points): 35 s on 32 vCPUs (AMD EPYC).", "HSE06 single point with band energies (12 atoms, 12 k-points, bands at 1 k-point): 20 s on 16 vCPUs (AMD EPYC).", "HSE06+SOC single point with band energies (12 atoms, 12 k-points, bands at 1 k-point): 1.9 min on 32 vCPUs (AMD EPYC).", "Together these used 86 vCPU-minutes."]}}